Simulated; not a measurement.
{"film": "amorphous Ga–Zn oxide (Ga:Zn = 2:1)", "defect": "one Cl in place of an O", "series": "Cl atoms in place of O in amorphous Ga–Zn oxide (Ga:Zn = 2:1), from site to site", "method": "Plane-wave PAW DFT in our DFT code, at the one k-point (¼, ¼, ¼) and at the film's own fixed lattice. r²SCAN found the structures, with the middle of a smooth cutoff at 330 eV in the searches and then at 540 eV. HSE06, DD-PBE0 and HISS are single points at those structures, at 510 eV. DD-PBE0 has 1/ε∞ = 0.313 of exact exchange, by the film's calculated ε∞, and HISS is a double range-separated hybrid. An even number of electrons was relaxed without spin, and then tested for a lower magnetic state in r²SCAN, but not in the hybrids. \"HSE06, relaxed\" is no single point, but has each structure converged again in HSE06. At each charge DFT relaxed starting structures about the site. Where a first round of those gave a form of the wanted sort, with an even number of electrons, a learned potential proposed more. The lowest form of that sort was taken, which needn't be the lowest in the cell. Where hops were searched, it then settled, step by step, into any lower minimum that it reaches with its charge kept, either over less than 0.2 eV or, if that minimum is no hop away, by a way no higher than its lowest hop. The film wasn't annealed about it. At +1 it's the ion Cl⁻ at the chosen O's site, or within 2.5 Å of it. At −1, r²SCAN searched for a form that traps two further electrons on metals, of which one lies within 4.2 Å of that site or of the ion. Where there is none, or the level (+1/−1) lies over the conduction edge, it's a shallow donor as far as this search shows, and any such trap is at most metastable. Its starts had the ion at or beside its site, so that form and level are for an ion that has had no time to diffuse away. Parting into a neutral vacancy and a distant ion is often lower, and is estimated apart, where both were calculated. That adds the vacancy's formation energy to that of the added ion that is its cell's lowest in r²SCAN, with no interaction or barrier. Charge 0 wasn't searched, since all three traps of one electron that we tested gave it to the band in a larger cell. A formation energy has the Fermi level at the same method's conduction edge, counts Cl from ½Cl₂ and O from ½O₂ at rest, and has Kumagai and Oba's correction for a charge's images. A level (q/q′) is the Fermi level at which those charges' lowest forms tie. Unless they say otherwise, levels are counted from the same method's conduction edge in the perfect cell, with its atoms at rest, so a positive one is in the band. The valence edge is that cell's highest filled level, and a level under it means that the holes would rather be in the band. Two charges' forms may lie at different places, and what is calculated from both then includes the energy of that move. The edges are from a 2×2×2 mesh through Γ. Electrons that spread over more than a quarter of the atoms are the band's, and give no value. Atoms' charges and spins, lengths and harmonic wavenumbers are r²SCAN's, the last with all but the defect's own atoms held. A free energy adds the ideal gases, those atoms' modes and an O₂'s spin states, less the chosen O's three modes for each O of the film that those atoms include or replace, and no other change in the film's vibrations or edges. To see whether the glass itself had relaxed, each of r²SCAN's forms was undone and relaxed, which can miss a gain. A form one hop away wasn't, and may include one. It's the end of a hop that was recorded, and others may end lower. In, Ga and Zn count as bonded to O, F or N within 2.65, 2.35 and 2.5 Å, and to Cl within 0.35 more. Two anions are bonded within 2.1 Å, or 2.3 with Cl. A metal's count of O leaves out an added O₂. Its bond to O is broken or made if it passes that length by 0.15 Å on both sides. Coordinates are in Å from the middle of the defect's anions, or from the O that has most of a lone hole, as are a form's distances to the chosen site and to other forms. The film's change leaves out any atom that is added or taken out, with its bonds.", "film's_making": "The film is modelled by 8 cubic, periodic and stoichiometric cells of 168 atoms, with no surface and no hydrogen of their own. A learned potential cooled each from a melt, at 10 K/ps from 1,900 to 700 K, at no pressure. r²SCAN relaxed the cells to zero pressure, though a cube keeps a shear stress of about 1 GPa, and aged them: it put a vacancy (neutral, and +2) or a proton at each O, or a hydride beside each metal atom, relaxed, undid that and relaxed again, and kept any form that was over 0.04 eV lower with no O–O or metal–metal bond. A wider search can still find lower ones. A sputtered or ALD film isn't made so, and its structure may differ.", "known_errors": "At 30 sites of ten such defects in three compositions, r²SCAN's search was repeated with up to twice the starts and other random shakes. Of their 55 forms, 51 kept their energy within 0.05 eV. The other four differed by 0.3 to 0.5 eV (20 to 35% of r²SCAN's mean gap), two each way, so a search can miss a lower form. The two that fell were among the five traps beside F or Cl, so the level (+1/−1) may well be too high, there by 0.15 eV. In cells four times as large, relaxed again in r²SCAN at the lower cutoff and with no new search, 55 formation energies moved by 0.13 eV, and 39 levels by 0.12 (root mean squares; both about 9% of that gap). Those of charged added O, of two holes and of two trapped electrons moved by up to 0.5. At the same structures, 16 r²SCAN levels differed in VASP by 0.04 eV, and 47 formation energies by 0.08 (root mean squares; 3 and 6% of that gap). At 15 sites this defect's formation energy at +1 was higher there, by 0.13 eV (9%) on average, for a reason that we haven't traced. From each method's conduction edge, 27 two-electron levels of added O, and of N, F or Cl in an O's place, lay on average 0.60 eV higher in r²SCAN than in the RPA with G₀W₀'s edge, and 0.42 higher in HSE06 (20 and 14% of G₀W₀'s gap). DD-PBE0's and HISS's differed from the RPA's by 2 and 4% of it (root mean squares).", "lab_check": "No energy or level of this defect in an amorphous film was compared with a measurement, so those and their trends with composition are unchecked. In crystals, the enthalpies of making ZnCl₂, GaCl₃ and InCl₃ from their metals' oxides and Cl₂, with O₂ given off, were compared with measured ones, at 298 K and with r²SCAN's harmonic modes. HSE06's were 0.06 eV off for each Cl (a root mean square; 25% of these small enthalpies), within our bar of 0.2 eV, r²SCAN's 28%, DD-PBE0's 24% and HISS's 9%. HSE06's changes between metals were off by 12% of the measured changes, within our bar of 50%. None has dispersion, which would lower these open crystals, so errors may cancel there. HSE06's gap of amorphous InGaZnO₄ is 21% under measured ones, and DD-PBE0's and HISS's are 8 to 9% over.", "cell": {"atoms": "Ga48 Zn24 O96", "side_Å": 12.94, "film's_density_g/cm³": 5.08}, "site": "cell 8, site 138 (Ga2Zn2), an O that was chosen at random, apart from its cell's others, though its defect then led to a lower form of the cell", "that_O_in_the_perfect_film": {"its_metals_(and_how_many_O_each_has)": "Ga at 1.94 Å (5 O), Zn at 1.97 Å (4 O), Zn at 1.98 Å (4 O), Ga at 2.13 Å (5 O)", "Bader_charge_e": -1.3, "electron's_potential_energy_over_the_mean_at_O_eV": -0.35, "atoms_within_3.5_Å_of_it_xyz": "O 0.00 0.00 0.00; Ga -0.01 -0.73 -1.80; Zn 1.62 1.07 0.31; Zn -1.25 1.14 1.02; Ga -0.23 -1.49 1.51; O -1.80 -0.51 1.91; O 1.31 -2.07 -1.29; O 1.32 -1.01 2.44; O -1.22 0.19 -2.80; O 0.16 1.70 2.55; O 3.08 0.06 -0.37; O -0.46 -3.04 0.58; O 1.55 -0.01 -2.81; O 1.20 2.99 0.33; O -0.93 -2.41 -2.20"}, "cell's_gap_eV": {"r²SCAN": 1.85, "HSE06": 3.09, "DD-PBE0": 4.43, "HISS": 4.01, "HSE06, relaxed": 3.12}, "calculated_static_permittivity_in_the_correction": 10.4, "charges": [{"charge": "+1", "starting_structures": "26", "it_is": "a chloride ion", "its_anions": [{"atom": "Cl", "its_metals_(and_how_many_O_each_has)": "Zn at 2.29 Å (3 O), Ga at 2.34 Å (4 O)", "Bader_charge_e": -0.65}], "from_the_chosen_site_Å": 0.95, "film's_change": {"furthest_move": "Zn by 1.49 Å", "move_over_0.5_Å": "1 Zn and 3 O", "bonds_broken": "1 Ga–O", "bonds_made": "1 Zn–O"}, "atoms_within_3.5_Å_xyz": "Cl 0.00 0.00 0.00; Zn -1.36 0.44 1.78; Ga -0.05 -1.67 -1.64; Zn 2.60 1.22 0.46; O 1.27 2.58 0.88; O 1.43 -0.84 -2.53; O 1.19 -2.71 -0.61; O -0.97 2.68 -1.15; O 3.09 -0.61 0.08; O -1.61 -1.14 -2.47; O -1.82 -1.33 2.33; O 0.08 1.02 3.09; Ga 0.80 3.05 -0.85; Ga -0.33 -2.50 2.23; O -2.53 1.86 1.34", "its_own_atoms'_wavenumbers_cm⁻¹": [308, 182, 120], "formation_energy_eV": {"r²SCAN": 1.82, "HSE06": 2.27, "DD-PBE0": 2.82, "HISS": 2.74, "HSE06, relaxed": 2.27}, "of_which_the_images'_correction_in_r²SCAN_eV": 0.09, "to_add_for_a_free_energy_eV": {"against": "1 bar of Cl₂ and 0.2 bar of O₂", "100 °C": -0.05}}, {"charge": "−1", "starting_structures": "43, of which 14 shared their charge with a band, or had no bond to hold it", "it_is": "a chloride ion, with two electrons trapped near it", "its_anions": [{"atom": "Cl", "its_metals_(and_how_many_O_each_has)": "Zn at 2.31 Å (3 O), Ga at 2.38 Å (4 O)", "Bader_charge_e": -0.67}], "trapped_electrons": {"of_the_highest_filled_level": "Ga with 3 O has 23% (and gains 0.71 e), Zn with 3 O has 23% (and gains 0.48 e)", "closest_of_those_metals": "Ga–Zn at 2.32 Å, against 3.22 in the perfect film"}, "from_the_chosen_site_Å": 0.54, "film's_change": {"furthest_move": "Zn by 1.87 Å", "move_over_0.5_Å": "1 Zn, 6 O and 2 Ga", "bonds_broken": "2 Ga–O and 2 Zn–O", "bonds_made": "1 Zn–O"}, "atoms_within_3.5_Å_xyz": "Cl 0.00 0.00 0.00; Zn -1.42 0.86 1.60; Ga 0.10 -1.36 -1.95; Ga -0.33 -2.08 1.89; O 1.31 -2.46 -0.98; O -1.84 -0.95 2.12; Zn 2.54 1.71 -0.58; O -1.32 -0.60 -2.79; O 3.16 -0.19 -0.36; O 0.04 1.47 2.89; O 1.18 -1.45 2.72; O 1.65 -0.62 -2.88; O -0.99 3.03 -1.12; Ga 0.87 3.32 -0.57", "its_own_atoms'_wavenumbers_cm⁻¹": [292, 157, 123], "trapped_electrons'_Kohn–Sham_level_from_the_conduction_edge_eV": {"r²SCAN": -0.78, "HSE06": -1.51, "DD-PBE0": -2.68, "HISS": -2.1}, "formation_energy_eV": {"r²SCAN": 2.76, "HSE06": 2.7, "DD-PBE0": 2.2, "HISS": 2.59}, "of_which_the_images'_correction_in_r²SCAN_eV": 0.18, "to_add_for_a_free_energy_eV": {"against": "1 bar of Cl₂ and 0.2 bar of O₂"}}], "between_the_charges'_forms_in_r²SCAN_Å": {"+1 and −1": 0.4}, "levels_from_the_conduction_edge_eV": {"(+1/−1)": {"r²SCAN": 0.47, "HSE06": 0.22, "DD-PBE0": -0.31, "HISS": -0.08}}, "stablest_of_these_charges_at_the_conduction_edge,_before_any_hop": {"r²SCAN": "+1", "HSE06": "+1", "DD-PBE0": "−1", "HISS": "−1"}, "those_methods_agree_on_it": false, "formation_energy_of_this_site's_bare_vacancy,_before_any_settling_elsewhere,_by_charge_eV": {"+2": {"r²SCAN": 4.41, "HSE06": 4.75, "DD-PBE0": 5.96, "HISS": 5.77, "HSE06, relaxed": 4.78}, "0": {"r²SCAN": 4.17, "HSE06": 4.0, "DD-PBE0": 4.13, "HISS": 4.4, "HSE06, relaxed": 3.99}}, "energy_of_filling_it_from_½Cl₂,_with_electrons_at_the_conduction_edge_eV": {"from charge 0 to +1": {"r²SCAN": -2.35, "HSE06": -1.73, "DD-PBE0": -1.32, "HISS": -1.66, "HSE06, relaxed": -1.72}, "from charge +2 to +1": {"r²SCAN": -2.59, "HSE06": -2.48, "DD-PBE0": -3.14, "HISS": -3.03, "HSE06, relaxed": -2.5}}, "if_it_parts_into_that_vacancy_and_a_distant_ion": {"added_ions_compared_in_this_cell": 1, "formation_energy_of_the_lowest_at_−1_eV": {"r²SCAN": -2.01, "HSE06": -1.93, "DD-PBE0": -2.54, "HISS": -2.4, "HSE06, relaxed": -1.95}, "its_sum_with_the_neutral_vacancy's_eV": {"r²SCAN": 2.16, "HSE06": 2.07, "DD-PBE0": 1.59, "HISS": 2.0, "HSE06, relaxed": 2.05}, "that_sum_over_the_searched_form_at_−1_eV": {"r²SCAN": -0.61, "HSE06": -0.63, "DD-PBE0": -0.6, "HISS": -0.59}, "level_(+1/−1)_with_that_sum,_from_the_conduction_edge_eV": {"r²SCAN": 0.17, "HSE06": -0.1, "DD-PBE0": -0.61, "HISS": -0.37, "HSE06, relaxed": -0.11}}, "notes": ["Adding this defect and undoing it lowered the cell by 0.25 eV in r²SCAN, so the search began again from the lower cell, in which the chosen O may have moved, and all values are counted from that.", "At charge −1, relaxing in HSE06 led to another structure, with a move of 0.6 Å, so that has no value.", "In r²SCAN and HSE06 it's a shallow donor here, unless the ion can leave its site behind, and this form at −1 is at most metastable."], "note_on_the_runs": "A run of rough relaxations has up to four, with the time of all and the steps of the longest.", "run_times": ["rough r²SCAN relaxations of a search, in our DFT code, 66 runs (168 atoms): 102 to 5,543 s each on 4 vCPUs (AMD EPYC, Intel Xeon).", "relaxations with a learned potential, and not DFT, 2 runs (168 atoms): 3 to 7 s each on one shared H100.", "r²SCAN relaxation and single point, in our DFT code, 4 runs (168 atoms): 197 to 240 s each on 8 vCPUs (AMD EPYC, Intel Xeon).", "single points in HSE06, DD-PBE0, HISS, with the search for lower states, in our DFT code, 3 runs (168 atoms): 41 to 52 s each on one H100.", "HSE06 relaxation and single point, in our DFT code, 3 runs (168 atoms): 21 to 36 s each on one H100.", "r²SCAN force constants by finite differences, in our DFT code, 3 runs (168 atoms): 253 to 588 s each on 8 vCPUs (AMD EPYC, Intel Xeon).", "the molecule Cl₂ in each method, with its modes, in our DFT code (2 atoms): 270 s on 8 vCPUs (Intel Xeon).", "the molecule O₂ in each method, in our DFT code (2 atoms): 43 s on one H200.", "single points in r²SCAN, HSE06, DD-PBE0, HISS, with the search for lower states, in our DFT code (168 atoms): 154 s on one H100.", "single points in HSE06, with the search for lower states, in our DFT code (168 atoms): 37 s on one H100."]}